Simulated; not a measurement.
{"formula": "Ca2In2O5", "space_group": "Pnma", "property": "orbital make-up of the electronic states", "method": {"name": "r²SCAN, with Löwdin's projections of the states", "program": "our DFT code", "known_error": "In our tests on 61 crystals, our DFT code and VASP agreed within 0.05 eV on a centre and 1 point on a share nine times in ten, but another choice of orbitals often changes a share by 10 to 60% of itself, and typically moves a centre by 0.1 eV, or by 0.3 for an early metal's d and 0.7 for a metal's p."}, "notes": ["Our DFT code projects the states on free atoms' orbitals, made orthogonal by Löwdin's method, and our own script averages over energy, so counts and shares are approximate.", "A shell's centre is the mean energy of the middle 80% of its filled states, over all its element's atoms, and its marks are the means around their 10% and 90% points. Its count includes its share of the bonds, so a formally empty shell has one too.", "What a shell has below the lowest energy that is counted, as in the 2s bands of N, O and F, is left out, so its count can be short.", "Energies are from the valence-band top, and states are counted down to −12 eV, or −17 for In 5s. A shell may have gaps between its marks, so its centre is a mean and needn't be a level. Weight in a distant band can pull a mark far out, and the centre too.", "The shares of the highest filled and the lowest empty state are means over any states that are degenerate with them. Those within 0.3 eV can differ, since a flatter band nearby can outweigh that state.", "The empty d shell of Ca is projected on for the shares, and not for the counts.", "The d shell of Ca is wide enough to take in part of the neighbours' states, so its weight in the filled states can be too high.", "These states are calculated without spin–orbit coupling, which would split In 5p.", "The remaining notes are on the crystal's structure and ground state.", "The gap of an oxide of Zn, Cd, In or tetravalent Sn in r²SCAN is often half the real one."], "caution": "Some of these results are doubtful; see the notes after them.", "structure": {"cell": {"a": 5.847, "b": 15.05, "c": 5.807}, "sites": [["Ca", "8d", 0.0603, 0.1105, 0.4831], ["In", "4a", 0, 0, 0], ["In", "4c", 0.0748, 0.25, 0.9545], ["O", "4c", 0.4273, 0.25, 0.8801], ["O", "8d", 0.054, 0.6399, 0.8888], ["O", "8d", 0.1995, 0.5298, 0.3038]], "relaxed_in": "r²SCAN", "starting_structure": "a calculated one from the Materials Project"}, "values": {"filled_shells": {"In 5s": {"electrons_per_atom": 0.6, "centre_eV": -5.0, "lower_mark_eV": -6.0, "upper_mark_eV": -3.5}, "In 5p": {"electrons_per_atom": 0.8, "centre_eV": -3.0, "lower_mark_eV": -4.2, "upper_mark_eV": -1.8}, "O 2p": {"electrons_per_atom": 5.1, "centre_eV": -1.97, "lower_mark_eV": -4.1, "upper_mark_eV": -0.8}}, "shares_within_0.3_eV_of_the_valence_band_top_percent": {"O 2p": 91, "Ca 3d": 1, "In 5p": 1, "the rest": 7}, "shares_within_0.3_eV_of_the_conduction_band_bottom_percent": {"In 5s": 29, "O 2p": 20, "In 5p": 2, "Ca 3d": 1, "the rest": 48}, "shares_of_the_highest_filled_state_percent": {"O 2p": 92, "Ca 3d": 1, "the rest": 7}, "shares_of_the_lowest_empty_state_percent": {"In 5s": 29, "O 2p": 17, "In 5p": 1, "the rest": 53}}, "ground_state": {"method": "r²SCAN", "program": "our DFT code", "energy_above_hull_meV_per_atom": 70, "magnetic_order": "none"}, "notes_on_the_results": {"notes": ["The rest of the states lies in shells that aren't named, such as most elements' outer s, or in no orbital, as between the atoms. At the conduction-band bottom it is so large that the named shells are a poor description. Most metals' empty p shells aren't projected on, so their neighbours' counts and shares take in part of that weight.", "The remaining notes are on the crystal's structure and ground state.", "Learned potentials relaxed some other structures of this formula and put them higher, and DFT didn't calculate them, so one may still be lower."]}, "run_times": {"this_property": ["Our DFT code, r²SCAN single point with density of states, 2 runs (36 atoms, 75 k-points, 400-point k-mesh for the density of states): 67 to 73 s each on 16 vCPUs (AMD EPYC).", "Of these, the runs added for the analysis of the shells (methods run: r²SCAN) used 19 vCPU-minutes.", "Of these, the runs added for the analysis of the band edges (methods run: r²SCAN) used 18 vCPU-minutes.", "A calculation may also rest on runs that weren't added for it."]}}